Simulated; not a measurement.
{"formula": "ZnIn2S4", "space_group": "R3m", "property": "orbital make-up of the electronic states", "method": {"name": "r²SCAN+rVV10, with Löwdin's projections of the states", "program": "our DFT code", "known_error": "In our tests on 61 crystals, our DFT code and VASP agreed within 0.05 eV on a centre and 1 point on a share nine times in ten, but another choice of orbitals often changes a share by 10 to 60% of itself, and typically moves a centre by 0.1 eV, or by 0.3 for an early metal's d and 0.7 for a metal's p."}, "notes": ["Our DFT code projects the states on free atoms' orbitals, made orthogonal by Löwdin's method, and our own script averages over energy, so counts and shares are approximate.", "A shell's centre is the mean energy of the middle 80% of its filled states, over all its element's atoms, and its marks are the means around their 10% and 90% points. Its count includes its share of the bonds, so a formally empty shell has one too.", "In our tests against measurement (in arXiv:1505.05245 and arXiv:2007.11150), r²SCAN put the d states of Zn and Cd 1.6 to 3.2 eV too high.", "Energies are from the valence-band top, and states are counted down to −17 eV. A shell may have gaps between its marks, so its centre is a mean and needn't be a level. Weight in a distant band can pull a mark far out, and the centre too.", "The shares of the highest filled and the lowest empty state are means over any states that are degenerate with them. Those within 0.3 eV can differ, since a flatter band nearby can outweigh that state.", "The rest of the states lies in shells that aren't named, such as most elements' outer s, or in no orbital, as between the atoms. Most metals' empty p shells aren't projected on, so their neighbours' counts and shares take in part of that weight.", "These states are calculated without spin–orbit coupling, which would split In 5p.", "The remaining notes are on the crystal's structure and ground state.", "A real form can lie above another if it is made at high pressure or temperature. DFT can also misrank two forms, as r²SCAN puts rutile above anatase, and hcp Co above bcc."], "caution": "The crystal's structure or ground state is in some doubt; see the notes after the results.", "values": {"filled_shells": {"Zn 3d": {"electrons_per_atom": 10.0, "centre_eV": -5.88, "lower_mark_eV": -6.2, "upper_mark_eV": -5.1}, "In 5s": {"electrons_per_atom": 0.9, "centre_eV": -7.32, "lower_mark_eV": -14.0, "upper_mark_eV": -4.5}, "In 5p": {"electrons_per_atom": 1.5, "centre_eV": null, "lower_mark_eV": null, "upper_mark_eV": -2.8}, "S 3p": {"electrons_per_atom": 4.8, "centre_eV": -3.16, "lower_mark_eV": -6.1, "upper_mark_eV": -0.9}}, "shares_within_0.3_eV_of_the_valence_band_top_percent": {"S 3p": 86, "Zn 3d": 10, "the rest": 4}, "shares_within_0.3_eV_of_the_conduction_band_bottom_percent": {"In 5s": 45, "S 3p": 32, "In 5p": 2, "the rest": 21}, "shares_of_the_highest_filled_state_percent": {"S 3p": 87, "Zn 3d": 10, "the rest": 3}, "shares_of_the_lowest_empty_state_percent": {"In 5s": 49, "S 3p": 25, "In 5p": 1, "the rest": 25}}, "structure": {"cell": {"a": 3.875, "c": 36.669}, "sites": [["Zn", "3a", 0, 0, 0], ["In", "3a", 0, 0, 0.2292], ["In", "3a", 0, 0, 0.4542], ["S", "3a", 0, 0, 0.092], ["S", "3a", 0, 0, 0.3473], ["S", "3a", 0, 0, 0.5207], ["S", "3a", 0, 0, 0.9299]], "relaxed_in": "r²SCAN+rVV10", "starting_structure": "a measured one from the Crystallography Open Database"}, "ground_state": {"method": "r²SCAN+rVV10", "program": "our DFT code", "energy_above_hull_meV_per_atom": 79, "magnetic_order": "none"}, "notes_on_the_results": {"notes": ["Part of In 5p lies far down, among the s bands, which pull its lower mark down to −14.0 eV, and can pull its centre too, which comes out at −6.93 eV, so neither is given as a value.", "The remaining notes are on the crystal's structure and ground state.", "The crystal lies 79 meV per atom above another structure of this formula, one from the Materials Project in space group Fd-3m.", "At its size, the gap in r²SCAN+rVV10 is typically 20 to 40% too narrow, by our tests, and can be under half the real one."]}, "run_times": {"this_property": ["Our DFT code, r²SCAN+rVV10 single point with density of states (7 atoms, 9×9×9 k-mesh, 17×17×17 k-mesh for the density of states): 29 s on 16 vCPUs (AMD EPYC)."]}}